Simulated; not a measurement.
{"formula": "NaTlPu2Cl8", "space_group": "P2/m", "property": "effective masses", "method": {"name": "r²SCAN+rVV10 without spin–orbit coupling or phonons, as the bare bands' conductivity masses, averaged over each edge's carriers at 300 K", "program": "The DFT code and BoltzTraP2 26.3.1"}, "notes": ["A carrier's mass is the harmonic mean over directions.", "The distance to the next band is the least at one k-point, among the states within 0.1 eV of the edge.", "The moments are held in their order, which a real crystal may have lost at 300 K. Another order, even of nearly the same energy, can halve or double a heavy mass.", "Values are capped at 50 mₑ. A heavier mass is only rough, and the interpolation's noise can make it far too light.", "In reality an actinide's 5f bands are much changed by spin–orbit coupling and by correlation, which are left out, so the figures for any edge that is made of them are only a rough guide.", "Coordinates of k are in the reciprocal axes of the conventional cell.", "The remaining notes are on the crystal's structure and ground state.", "A partly filled 5f shell has several states in r²SCAN, and a calculation can end in one that is up to 0.1 eV per atom above the lowest, with another gap and another ranking of the magnetic orders.", "r²SCAN puts the filled 5f levels of plutonium too high and the empty ones too low, so the real gap may be much wider than r²SCAN's, as it was by 1.5 to 2 eV in our tests of three dioxides.", "With spin–orbit coupling a gap in r²SCAN+rVV10 is usually too narrow, so it needn't be nearer the real one than the gap without.", "r²SCAN+rVV10 can choose the wrong magnetic order, or give one to a crystal that really has none."], "caution": "Some of these results are doubtful; see the notes after them.", "structure": {"cell": {"a": 6.652, "b": 8.649, "c": 6.32, "beta": 93.87}, "sites": [["Na", "1a", 0, 0, 0], ["Tl", "1b", 0, 0.5, 0], ["Pu", "2l", 0.5, 0.244, 0.5], ["Cl", "2m", 0.2716, 0, 0.6379], ["Cl", "2n", 0.2736, 0.5, 0.6085], ["Cl", "4o", 0.2675, 0.2251, 0.1417]], "relaxed_in": "r²SCAN+rVV10", "starting_structure": "a calculated one from the Alexandria database"}, "values": {"electron_mass_mₑ": "over 50", "electron_masses_by_direction_mₑ": {"along b": 32, "at 12° from a": "over 50", "at 12° from the normal to the ab plane": "over 50"}, "electron_density_of_states_mass_mₑ": 21, "effective_density_of_conduction_states_at_300_K_per_cm3": 2.4e+21, "conduction_bottom_at": "zone-boundary point k = (0.5, 0, −0.5)", "distance_to_the_next_conduction_band_of_its_spin_eV": 0.18, "hole_mass_mₑ": "over 50", "hole_masses_by_direction_mₑ": {"at 22° from c": "over 50", "at 19° from [101]": "over 50", "along b": "over 50"}, "hole_density_of_states_mass_mₑ": 33, "effective_density_of_valence_states_at_300_K_per_cm3": 4.7e+21, "valence_top_at": "zone-boundary point k = (0.5, 0, 0)", "distance_to_the_next_valence_band_of_its_spin_eV": 0.09}, "ground_state": {"method": "r²SCAN+rVV10", "program": "dft", "energy_above_hull_meV_per_atom": 92, "magnetic_order": "antiferromagnetic"}, "notes_on_the_results": {"notes": ["The conduction band comes within 0.02 eV of its bottom at the zone-boundary point k = (0.5, 0, 0) too.", "Electrons, whose edge lies at the zone-boundary point k = (0.5, 0, −0.5): 32.1 mₑ along b, 98 at 12° from a and 590 at 12° from the normal to the ab plane, with a harmonic mean of 70. Their band comes within 0.02 eV of that edge at the zone-boundary point k = (0.5, 0, 0), where the gap counts as direct. Their density-of-states mass, with all bands and valleys, is 21.1 mₑ. At the edge's own wavevector, the next band of its spin lies 0.27 eV higher. Among the states within 0.1 eV of the edge, that vertical distance falls to about 0.18 eV.", "Holes, whose edge lies at the zone-boundary point k = (0.5, 0, 0): 830 mₑ at 22° from c, 2700 at 19° from [101] and 16000 along b, with a harmonic mean of 1800. Their density-of-states mass, with all bands and valleys, is 32.9 mₑ. At the edge's own wavevector, the next band of its spin lies 0.11 eV lower. Among the states within 0.1 eV of the edge, that vertical distance falls to about 0.09 eV.", "HSE06 puts the conduction bottom at zone-boundary point k = (0.5, 0, 0), so the electrons' masses may differ from these.", "HSE06 puts the valence top near k = (0.11, 0.5, −0.06), so the holes' masses may differ from these.", "The gap of these bands, 1.09 eV, is well under HSE06's, 3.38, so their edges may be other states than the real ones, or have other shapes.", "The remaining notes are on the crystal's structure and ground state.", "The ground state's moments on plutonium are the spins alone, without the orbital moments that spin–orbit coupling brings. The real moments on plutonium, and their order, may be quite different, or they may vanish."], "on_the_method": {"known_error": "We have no test on magnets or on bands as narrow as its electrons' and holes', whose masses depend strongly on the functional, and whose real carriers often hop as small polarons."}}, "run_times": {"this_property": ["r²SCAN+rVV10 single point with band energies, 5 runs (12 atoms, 108 k-points, spin-polarised): from 42 s (bands at 1 k-point) to 4.8 min (bands at 320 k-points) on 16 vCPUs, summing to 12 min.", "BoltzTraP2, band interpolation and Boltzmann transport (12 atoms, 10 bands, 52 irreducible k-points): 6 s on 4 vCPUs (AMD EPYC).", "Together these used 3.3 vCPU-hours."]}}